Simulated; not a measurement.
{"formula": "PbVSbO6", "space_group": "P312", "property": "refractive index and optical absorption", "method": {"name": "r²SCAN by independent particles, moved to HSE06's gap, without excitons, local fields, phonons or spin–orbit coupling", "program": "dft", "known_error": "In our tests on 54 crystals with direct gaps over 1.2 eV, it missed the refractive index measured below the gap by 3% on average, while Abbe numbers were about a quarter too high, and absorption near the edge was often only half the measured."}, "notes": ["The onsets share the error of HSE06's gap. In our tests on 31 oxides and halides of Zn, Cd, Ga, In, Ge, Sn or Sb, HSE06's gap was nearly always narrower than the measured one, by 0.55 eV on average."], "caution": "Some of these results are doubtful; see the notes after them.", "values": {"refractive_index_at_long_wavelengths": 2.41, "electronic_permittivity": 5.79, "refractive_index_at_589_nm": 2.69, "refractive_index_at_589_nm_by_polarisation": {"across c": 2.65, "along c": 2.77}, "birefringence_at_long_wavelengths": 0.024, "birefringence_at_589_nm": 0.119, "abbe_number": null, "onset_of_direct_absorption_at_1_per_μm_eV": 2.3, "onset_above_band_gap_eV": 0.69, "onset_of_direct_absorption_at_10_per_μm_eV": 2.64, "direct_absorption_at_589_nm_per_μm": 0.3, "efficiency_of_an_ideal_solar_cell_0.5_μm_thick_by_direct_absorption_percent": 15.1}, "structure": {"cell": {"a": 5.18, "c": 5.3}, "sites": [["Pb", "1a", 0, 0, 0], ["V", "1d", "1/3", "2/3", 0.5], ["Sb", "1f", "2/3", "1/3", 0.5], ["O", "6l", 0.0142, 0.3948, 0.7035]], "relaxed_in": "r²SCAN", "starting_structure": "a calculated one from the Alexandria database"}, "ground_state": {"method": "r²SCAN", "program": "dft", "energy_above_hull_meV_per_atom": 75, "magnetic_order": "none"}, "notes_on_the_results": {"notes": ["Every transition is moved up by 0.85 eV, which makes the least direct gap 1.61 eV, as in HSE06. That is also its band gap.", "The transition across r²SCAN's least direct gap, at A, is weak: its Kane energy 2|p|²/m is 0.07 eV, as a mean over polarisations (0.00 across c and 0.20 along c). The first transition at that point whose mean Kane energy is 1 eV or more lies 2.20 eV higher.", "Direct absorption that is under 1 per μm, but can still matter in a thick piece, begins at the least direct gap of 1.61 eV.", "The polarisations' onsets lie close together: their spread, from where one reaches 1 per μm to where all do, is 0.02 eV.", "Up to 9 eV, the mean ε₂, smoothed by 0.1 eV, has peaks of 4.5 at 2.9 eV, 6.6 at 4.0 eV and 6.7 at 7.1 eV.", "Light of 589 nm lies above the direct gap, so the index there is the real part of a complex one, which we haven't tested and which can change fast with the wavelength. The mean index rises by 0.4727 from 656 to 486 nm, for an Abbe number of 3.6, which doesn't count, since the crystal absorbs at or near those wavelengths.", "Sunlight (AM1.5G) offers 25.1 mA/cm² above the band gap of 1.61 eV, of which a film 500 nm thick on a mirror, with no reflection at its front, absorbs 12.7. With only the radiative loss of a perfect absorber with that gap, a film's efficiency would be 15.1%. That is as uncertain as the absorption near the edge.", "The shift exceeds the gap that it corrects, so the strength of the absorption near the edge is uncertain. If p, d or f levels of Pb and Sb form a band edge, spin–orbit coupling mixes them, which can brighten a weak or forbidden transition, though not one that parity forbids.", "The remaining notes are on the crystal's structure and ground state.", "At its size, the gap in r²SCAN is typically 20 to 40% too narrow, by our tests, and can be under half the real one."]}, "run_times": {"this_property": ["HSE06 single point with band energies (9 atoms, 135 k-points, bands at 5 k-points): 34 s on 16 vCPUs (Intel Xeon).", "r²SCAN single point with independent-particle optics (9 atoms, 7×7×7 k-mesh, 72 bands, k·p interpolation between the k-points): 46 s on 4 vCPUs (Intel Xeon).", "r²SCAN single point with independent-particle optics (9 atoms, 7×7×7 k-mesh, 1 k-point for the optics, 18 empty bands): 22 s on 4 vCPUs (Intel Xeon).", "Together these used 14 vCPU-minutes."]}}